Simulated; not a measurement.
{"formula": "BiGaSe3", "space_group": "P2_1/m", "property": "phonon spectrum", "method": {"name": "harmonic phonons by finite displacements in r²SCAN+rVV10", "program": "Our DFT code for the forces and phonopy 4.13 for the interpolation, with our own scripts for the force constants and sums", "known_error": "In our tests of r²SCAN, 11 of 136 crystals with a measured structure had an imaginary mode, and in 7 crystals whose lowest mode was at 20i to 73i cm⁻¹, VASP's lay within 9 cm⁻¹ of it."}, "notes": ["The force constants are from frozen waves at 8 distinct wavevectors, on a superlattice that is at least 7 Å across.", "The LO–TO splitting is from Born charges and ε∞ found by perturbation theory in our DFT code with r²SCAN.", "The zone's boundary is listed only where a wave doubles the cell.", "The dispersion's lines are in the reciprocal axes of the conventional cell, and run from Γ up to the wave that doubles the primitive cell. A point with * is interpolated, which is least sure for the lowest branches, and can make a real mode imaginary. At ζ = 0 the longitudinal modes have their shift for that direction. On a superlattice under 10 Å across, a low mode with * can be off by half or more, as one was in our test of HfVGe.", "A negative frequency is an imaginary one.", "Wavevectors q are in the reciprocal axes of the conventional cell.", "The vibrations are calculated without spin–orbit coupling, which can shift them with such heavy atoms.", "The remaining notes are on the crystal's structure and ground state.", "The ground state's two gaps alone don't show whether spin–orbit coupling has inverted the bands.", "Without spin–orbit coupling, the gap in r²SCAN+rVV10 of a compound of Pb, Bi or Po can be far wider than the real one, as it is in PbTe and Bi₂Te₃.", "With spin–orbit coupling a gap in r²SCAN+rVV10 is usually too narrow, unless the bands are inverted, so it needn't be nearer the real one than the gap without."], "caution": "Some of these results are doubtful; see the notes after them.", "values": {"has_imaginary_modes": true, "most_imaginary_frequency_cm-1": -13, "most_imaginary_at": "q = (1/2, 0, 0)", "highest_frequency_cm-1": 315, "optical_frequencies_at_gamma_cm-1": [27, 28, 33, 47, 57, 60, 81, 83, 93, 96, 102, 110, 121, 122, 127, 139, 149, 169, 177, 178, 180, 188, 192, 196, 244, 283, 315], "frequencies_at_zone_boundary_cm-1": {"q = (1/2, 0, 0)": [-13, 17, 23, 26, 29, 37, 49, 59, 75, 79, 88, 90, 95, 113, 116, 121, 126, 135, 146, 146, 171, 178, 182, 186, 188, 192, 196, 243, 286, 313], "q = (1/2, 0, 1/2)": [-13, 17, 29, 31, 33, 43, 47, 57, 74, 84, 84, 90, 95, 114, 119, 120, 121, 126, 141, 148, 172, 177, 180, 188, 189, 192, 193, 246, 293, 310], "q = (0, 0, 1/2)": [9, 13, 22, 27, 29, 38, 45, 55, 67, 78, 88, 93, 96, 97, 111, 122, 127, 128, 129, 150, 174, 177, 180, 182, 188, 192, 194, 252, 306, 314], "q = (1/2, 1/2, 1/2)": [39, 39, 47, 47, 65, 65, 72, 72, 87, 87, 111, 111, 115, 115, 128, 128, 131, 131, 145, 145, 158, 158, 166, 166, 197, 197, 237, 237, 281, 281], "q = (1/2, 1/2, 0)": [41, 41, 48, 48, 65, 65, 73, 73, 90, 90, 102, 102, 120, 120, 123, 123, 134, 134, 145, 145, 158, 158, 166, 166, 197, 197, 235, 235, 282, 282], "q = (0, 1/2, 1/2)": [44, 44, 49, 49, 67, 67, 71, 71, 87, 87, 96, 96, 119, 119, 124, 124, 130, 130, 146, 146, 161, 161, 169, 169, 197, 197, 237, 237, 280, 280], "q = (0, 1/2, 0)": [46, 46, 50, 50, 66, 66, 73, 73, 84, 84, 105, 105, 109, 109, 125, 125, 132, 132, 146, 146, 162, 162, 168, 168, 197, 197, 235, 235, 282, 282]}, "dispersion_cm-1": {"(ζ, 0, 0)": {"ζ = 0": [0, 0, 0, 28, 33, 36, 47, 57, 61, 81, 83, 93, 96, 110, 121, 122, 127, 139, 142, 149, 177, 177, 178, 185, 188, 192, 196, 244, 285, 315], "ζ = 1/4*": [-8, 10, 21, 24, 36, 40, 41, 56, 69, 80, 87, 93, 96, 111, 119, 122, 127, 136, 144, 148, 172, 178, 181, 186, 188, 192, 196, 244, 285, 314], "ζ = 1/2": [-13, 17, 23, 26, 29, 37, 49, 59, 75, 79, 88, 90, 95, 113, 116, 121, 126, 135, 146, 146, 171, 178, 182, 186, 188, 192, 196, 243, 286, 313]}, "(0, ζ, 0)": {"ζ = 0": [0, 0, 0, 27, 29, 33, 47, 57, 60, 83, 84, 93, 96, 102, 110, 121, 122, 139, 145, 149, 169, 177, 178, 180, 192, 196, 213, 244, 283, 315], "ζ = 5/24*": [-11, 10, 38, 43, 52, 53, 57, 69, 70, 86, 93, 95, 103, 112, 116, 123, 130, 133, 143, 153, 163, 169, 172, 173, 194, 195, 223, 244, 276, 304], "ζ = 1/4*": [-8, 18, 44, 44, 53, 55, 62, 74, 75, 86, 96, 97, 104, 113, 115, 128, 131, 132, 142, 153, 161, 167, 170, 171, 194, 195, 226, 244, 275, 300], "ζ = 1/2": [46, 46, 50, 50, 66, 66, 73, 73, 84, 84, 105, 105, 109, 109, 125, 125, 132, 132, 146, 146, 162, 162, 168, 168, 197, 197, 235, 235, 282, 282]}, "(0, 0, ζ)": {"ζ = 0": [0, 0, 0, 28, 28, 33, 47, 57, 61, 81, 83, 93, 96, 106, 110, 121, 122, 127, 139, 150, 172, 177, 178, 180, 188, 192, 196, 252, 305, 315], "ζ = 1/4*": [6, 9, 20, 25, 28, 36, 46, 54, 66, 79, 86, 92, 95, 104, 110, 122, 123, 127, 135, 150, 173, 177, 179, 181, 188, 192, 195, 252, 305, 314], "ζ = 1/2": [9, 13, 22, 27, 29, 38, 45, 55, 67, 78, 88, 93, 96, 97, 111, 122, 127, 128, 129, 150, 174, 177, 180, 182, 188, 192, 194, 252, 306, 314]}}, "density_of_states": {"bin_width_cm-1": 20, "percent_of_modes": [2, 8, 11, 8, 10, 11, 11, 7, 12, 8, 1, 3, 2, 2, 3, 2], "percent_imaginary": 0.4}, "mean_frequency_cm-1": null, "zero_point_energy_meV_per_atom": null, "vibrational_entropy_J_per_K_mol_atoms": null, "isochoric_heat_capacity_J_per_K_mol_atoms": null}, "structure": {"cell": {"a": 7.664, "b": 3.89, "c": 10.045, "beta": 89.85}, "sites": [["Bi", "2e", 0.2114, 0.25, 0.0657], ["Ga", "2e", 0.4475, 0.25, 0.6215], ["Se", "2e", 0.01, 0.25, 0.8204], ["Se", "2e", 0.5048, 0.25, 0.8479], ["Se", "2e", 0.7086, 0.25, 0.4728]], "relaxed_in": "r²SCAN+rVV10", "starting_structure": "a calculated one from the Alexandria database"}, "ground_state": {"method": "r²SCAN+rVV10", "program": "our DFT code", "energy_above_hull_meV_per_atom": 102, "magnetic_order": "none"}, "notes_on_the_results": {"notes": ["There are imaginary modes at 2 of the 8 wavevectors that were calculated. The lowest calculated mode is 13i cm⁻¹ at q = (1/2, 0, 0). It has 56% of its kinetic energy on Bi and 44% on Se, and moves the atoms mostly along b. So the crystal would probably distort at 0 K, unless zero-point motion prevents it. Heat can make such a structure stable, which harmonic phonons can't show.", "The optical frequencies at Γ are without the shift of the longitudinal modes, which takes none above the highest.", "The sums over the modes don't count as values, since they need every mode to be real. With every imaginary mode, which is 0.4% of all, taken as a real one of the same size, the sums over the zone give a mean frequency of 128 cm⁻¹, a zero-point energy of 23.8 meV per atom, and at 298 K an entropy of 42.5 and a heat capacity of 23.9 J/(K·mol of atoms). The lowest gap in the spectrum runs from 253 to 275 cm⁻¹.", "The remaining notes are on the crystal's structure and ground state.", "Another structure of this formula, one from Alexandria in space group Ama2, lies 67 meV per atom below the crystal."]}, "run_times": {"this_property": ["Our DFT code, r²SCAN+rVV10 single point, 83 runs: from 11 s (10 atoms, 192 k-points) to 94 s (20 atoms, 96 k-points) on 16 vCPUs, summing to 53 min.", "Our DFT code, r²SCAN DFPT permittivity and Born charges with their ground state (10 atoms, 72 k-points, 576-point k-mesh for the density and further k-points of its own for the field's response): 3.6 min on 16 vCPUs (AMD EPYC).", "phonopy, phonon spectrum and thermal properties from given force constants (10 atoms): 2 s on 4 vCPUs (AMD EPYC).", "phonopy, phonon density of states from given force constants (10 atoms): 1 s on 4 vCPUs (AMD EPYC).", "phonopy, phonon dispersion from given force constants (10 atoms): 1 s on 4 vCPUs (AMD EPYC).", "Together these used 15 vCPU-hours."]}}